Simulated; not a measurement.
{"formula": "GaAl2As3", "space_group": "Cc", "property": "spin–orbit splittings at the band edges", "method": {"name": "r²SCAN with spin–orbit coupling", "program": "dft", "known_error": "In our tests on 11 semiconductors with no atom heavier than tellurium, r²SCAN's split-off energies were typically 5% under the measured ones (in Carrier and Wei, arXiv:cond-mat/0403409), while its gaps are usually too narrow, and its spin splittings have had only one test against measurement (Sakano et al., arXiv:1205.3005)."}, "notes": ["The bands, and so the gap, were made self-consistent with spin–orbit coupling, with no atom moved.", "Coordinates of k are in the reciprocal axes of the conventional cell.", "The remaining notes are on the crystal's structure and ground state.", "The gap in r²SCAN is typically 20 to 30% too narrow, by our tests."], "values": {"r²SCAN_gap_without_the_coupling_eV": 1.79, "r²SCAN_gap_with_the_coupling_eV": 1.69, "valence_top_at": "Γ", "conduction_bottom_at": "zone-boundary point k = (0, 1, 0)", "valence_split_off_energy_eV": 0.3, "valence_spin_splitting_meV": 0, "valence_spin_splitting_coefficient_α_eV_Å": "under 0.05", "conduction_spin_splitting_meV": 0, "conduction_spin_splitting_coefficient_α_eV_Å": "under 0.05"}, "structure": {"cell": {"a": 6.948, "b": 12.042, "c": 6.947, "beta": 109.41}, "sites": [["Ga", "4a", 0, 0.0831, 0], ["Al", "4a", 0.0002, 0.2499, 0.4999], ["Al", "4a", 0.4993, 0.0833, 0.4998], ["As", "4a", 0.3745, 0.4166, 0.1248], ["As", "4a", 0.3749, 0.25, 0.6251], ["As", "4a", 0.3752, 0.0834, 0.125]], "relaxed_in": "r²SCAN", "starting_structure": "a calculated one from the Alexandria database"}, "ground_state": {"method": "r²SCAN", "program": "dft", "energy_above_hull_meV_per_atom": 3, "magnetic_order": "none"}, "notes_on_the_results": {"notes": ["Without the coupling, the valence edge at Γ has three levels within 8.3 meV. With it, the second pair of levels there lies 5.3 meV lower than the first, and the third 305 meV lower. That fits one threefold level which the crystal field has split, with a split-off energy of 303 meV, though the levels' orbitals weren't examined.", "Without the coupling, the conduction edge isn't a threefold level that lies clear of the other bands, so it gets no split-off energy.", "Spins at the valence edge: the band's two branches lie within 1 meV of each other. Near Γ they have no splitting that is linear in k, or one with a coefficient under 0.05 eV Å.", "Spins at the conduction edge: the band's two branches lie within 1 meV of each other. Near the zone-boundary point k = (0, 1, 0) they have no splitting that is linear in k, or one with a coefficient under 0.05 eV Å."]}, "run_times": {"this_property": ["r²SCAN+SOC single point with band energies (12 atoms, 36 k-points, with a search for the band edges): 5.3 min on 16 vCPUs (AMD EPYC)."]}}